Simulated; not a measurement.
{"formula": "Mg14GaSn", "space_group": "P4/mmm", "property": "plasma frequency and Fermi velocity", "method": {"name": "r²SCAN", "program": "The DFT code and BoltzTraP2 26.3.1", "known_error": "In our tests on 28 metals, its plasma frequencies missed the measured ones by 13% in the median and were mostly too high, most of all in the magnets Fe and FeSn, at 1.7 and 2.6 times the measured."}, "notes": ["BoltzTraP2 interpolated the bands from 2662 irreducible k-points. The sums over the Fermi surface are at 300 K, without spin–orbit coupling. The plasma frequency is Drude's, unscreened. All electrons are taken to have one mean free path λ, which isn't calculated. Correlations that make electrons heavier are left out."], "structure": {"cell": {"a": 6.262, "c": 8.963}, "sites": [["Mg", "1a", 0, 0, 0], ["Mg", "1c", 0.5, 0.5, 0], ["Mg", "2e", 0, 0.5, 0.5], ["Mg", "2f", 0, 0.5, 0], ["Mg", "8r", 0.2466, 0.2466, 0.2572], ["Ga", "1b", 0, 0, 0.5], ["Sn", "1d", 0.5, 0.5, 0.5]], "relaxed_in": "r²SCAN", "starting_structure": "a calculated one from the Alexandria database"}, "values": {"plasma_frequency_eV": 6.44, "rms_fermi_velocity_1e5_m_per_s": 9.61, "resistivity_times_mean_free_path_1e-16_ohm_m2": 12.0, "lowest_plasma_frequency_eV": 6.33, "highest_plasma_frequency_eV": 6.67, "resistivity_times_mean_free_path_along_best_axis_1e-16_ohm_m2": 11.4, "resistivity_times_mean_free_path_along_worst_axis_1e-16_ohm_m2": 12.3}, "ground_state": {"method": "r²SCAN", "program": "dft", "energy_above_hull_meV_per_atom": 44, "magnetic_order": "none"}, "notes_on_the_results": {"notes": ["The plasma frequency is 6.33 eV in the ab plane and 6.67 along c, with a root mean square of 6.44. On their own k-mesh, these sums have 0.38 states per eV and atom at the Fermi level.", "The resistivity times λ is 12.3 × 10⁻¹⁶ Ω m² in the ab plane and 11.4 along c, with a harmonic mean of 12.0."]}, "run_times": {"this_property": ["r²SCAN single point with band energies, 12 runs (16 atoms, 150 k-points): from 9 s (bands at 32 k-points) to 54 s (bands at 990 k-points) on 16 vCPUs (AMD EPYC), summing to 5.1 min.", "BoltzTraP2, band interpolation and Boltzmann transport, 6 runs (16 atoms, 9 bands): from 7 s (32 irreducible k-points) to 61 s (2,662 irreducible k-points) on 4 vCPUs (AMD EPYC), summing to 1.9 min.", "Together these used 89 vCPU-minutes."]}}